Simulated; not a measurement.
{"formula": "HfNi6Al", "space_group": "P4/mmm", "property": "magnetic moments under pressure", "method": {"name": "r²SCAN, from cells of slightly less and more volume with the shape and atoms relaxed, at 0 K", "program": "dft", "known_error": "In our tests of r²SCAN on three strongly magnetic metals, the net moment's fall with pressure was within 12% of the measured one in two of them, but three times too small in YFe₂, and in 29 crystals whose d ln m/d ln V was 1 or more, another meta-GGA found no magnetic order in half, and typically differed by a factor of two in the rest."}, "notes": ["The values leave out spin–orbit coupling."], "caution": "The crystal's structure or ground state is in some doubt; see the notes after the results.", "structure": {"cell": {"a": 3.644, "c": 7.084}, "sites": [["Hf", "1a", 0, 0, 0], ["Ni", "1c", 0.5, 0.5, 0], ["Ni", "1d", 0.5, 0.5, 0.5], ["Ni", "4i", 0, 0.5, 0.2641], ["Al", "1b", 0, 0, 0.5]], "relaxed_in": "r²SCAN", "starting_structure": "a guess, made by putting other elements into another crystal's structure, and relaxing or resizing it with learned potentials"}, "values": {"log_moment_slope_with_log_volume": 1.2, "hydrostatic_bulk_modulus_GPa": 201}, "ground_state": {"method": "r²SCAN", "program": "dft", "energy_above_hull_meV_per_atom": 7, "magnetic_order": "ferromagnetic"}, "notes_on_the_results": {"notes": ["With 2% less and more volume (steps of 0.02 in ln V), and the shape and atoms relaxed, in the same magnetic order, the pressure changes by +4.20 and −3.84 GPa, which is a bulk modulus of 201 GPa. Each 1% of volume changes a by 0.33% and c by 0.33%.", "The integral of the spin density's size, which is 0.13 μB per atom, changes by −2.35% when squeezed and by +2.45% when stretched, so d ln m/d ln V is 1.20. The net moment changes by −0.005 and +0.005 μB per formula unit.", "The remaining notes are on the crystal's structure and ground state.", "DFT often gives a metal weak moments that the real one lacks, so this one's may not be real."]}, "run_times": {"this_property": ["r²SCAN relaxation in a fixed cell, 7 runs (8 atoms, 968 k-points, spin-polarised): from 11 s to 21 s (both of those: 3 steps) on 16 vCPUs (AMD EPYC), summing to 1.8 min."]}}